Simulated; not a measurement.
{"formula": "Sr4CoTiO8", "space_group": "Cmmm", "property": "band gap and magnetic moments under pressure", "method": {"name": "r²SCAN+U (U = 2.3 eV on Co and 1.4 eV on Ti), from cells of slightly less and more volume with the shape and atoms relaxed, at 0 K", "program": "dft", "known_error": "In our tests of r²SCAN on nine mostly stiff crystals without moments, the gap's dE/d ln V was on average 1.0 eV from the measured one and its dE/dP 7 meV per GPa, though a soft crystal's error per GPa can be many times that, and those tests say nothing of a magnet's slopes."}, "notes": ["The remaining notes are on the crystal's structure and ground state.", "In our tests on oxides, the gap in r²SCAN with a U missed measured ones by 0.5 eV on average, and was about as often too wide as too narrow.", "r²SCAN+U can choose the wrong magnetic order, or give one to a crystal that really has none."], "caution": "Some of these results are doubtful; see the notes after them.", "structure": {"cell": {"a": 5.403, "b": 12.521, "c": 5.396}, "sites": [["Sr", "4i", 0, 0.3554, 0], ["Sr", "4j", 0, 0.1436, 0.5], ["Co", "2a", 0, 0, 0], ["Ti", "2c", 0.5, 0, 0.5], ["O", "4i", 0, 0.1541, 0], ["O", "4j", 0, 0.3417, 0.5], ["O", "8o", 0.2459, 0, 0.2449]], "relaxed_in": "r²SCAN+U (U = 2.3 eV on Co and 1.4 eV on Ti)", "starting_structure": "a guess, made by putting other elements into another crystal's structure, and relaxing or resizing it with learned potentials"}, "values": {"gap_slope_with_pressure_meV_per_GPa": null, "gap_slope_with_log_volume_eV": null, "least_direct_gap_slope_with_log_volume_eV": null, "log_moment_slope_with_log_volume": 1.35, "hydrostatic_bulk_modulus_GPa": 136}, "ground_state": {"method": "r²SCAN+U", "program": "dft", "energy_above_hull_meV_per_atom": 0, "band_gap_eV": 1.56, "magnetic_order": "antiferromagnetic"}, "notes_on_the_results": {"notes": ["With 2% less and more volume (steps of 0.02 in ln V), and the shape and atoms relaxed, in the same magnetic order, the pressure changes by +2.87 and −2.58 GPa, which is a bulk modulus of 136 GPa. Each 1% of volume changes a by 0.32%, b by 0.35% and c by 0.33%.", "The r²SCAN+U gap changes by +12 meV when squeezed and by −96 meV when stretched. Those make no single slope. The squeezed side alone gives a dE/d ln V of −0.59 eV and the stretched side −4.82, and neither counts as a result.", "The least direct gap changes by +20 meV when squeezed and by −96 meV when stretched. Those make no single slope. The squeezed side alone gives a dE/d ln V of −1.01 eV and the stretched side −4.81, and neither counts as a result.", "The integral of the spin density's size, which is 0.10 μB per atom, changes by −2.56% when squeezed and by +2.86% when stretched, so d ln m/d ln V is 1.35.", "Its elastic constants didn't settle whether the structure is mechanically stable, and these results are for it with its symmetry kept."]}, "run_times": {"this_property": ["r²SCAN+U relaxation in a fixed cell, 7 runs (28 atoms, 120 k-points, spin-polarised): from 52 s (2 steps) to 2.0 min (4 steps) on 16 vCPUs (AMD EPYC), summing to 11 min.", "r²SCAN+U single point with band energies, 3 runs (28 atoms, 120 k-points, bands at 50 k-points, spin-polarised): 37 to 55 s each on 16 vCPUs (AMD EPYC), summing to 2.2 min.", "Together these used 3.5 vCPU-hours."]}}